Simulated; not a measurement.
{"formula": "Pd5Cu4", "space_group": "I4/mmm", "property": "phonon-limited electrical resistivity", "method": {"name": "Harmonic phonons and their coupling to the electrons by linear response in r²SCAN, without spin–orbit coupling, and then the Boltzmann equation, whose result our own script scales to the converged plasma energy", "program": "dft", "known_error": "In our tests it gave 0.35 to 1.6 times the measured resistivities of 37 compounds, and typically 0.85 times."}, "notes": ["Its metals are perfectly ordered here, and a real alloy of them may not be. The resistivity is the ordered model's. Scattering by disorder is left out, and can far outweigh the phonons', so the disordered alloy's may be many times higher.", "The mesh of phonons stands for a supercell 11 Å wide. The electrons' smearing of 0.4 eV, with which the phonons were calculated, can hide a weak charge-density wave. For the sums over the Fermi surface, the phonons and their coupling were interpolated onto a much denser mesh.", "The resistivity that is given without an axis is the inverse of the conductivity's mean over directions, the mean free path is a mean too, and the plasma energy a root mean square.", "Spin fluctuations are left out, and if they are strong here they would add to the resistivity.", "In our tests on 20 superconductors, λ in r²SCAN was typically 1.5 times the value inferred from experiment."], "caution": "Some of these results are doubtful; see the notes after them.", "structure": {"cell": {"a": 8.117, "c": 3.691}, "sites": [["Pd", "2a", 0, 0, 0], ["Pd", "8i", 0.3271, 0, 0], ["Cu", "8h", 0.332, 0.332, 0]], "relaxed_in": "r²SCAN", "starting_structure": "a calculated one from the Alexandria database"}, "values": {"resistivity_300K_microohm_cm": 5.2, "resistivity_by_axis_300K_microohm_cm": {"a": 5.2, "c": 5.2}, "resistivity_rise_300K_percent_per_K": 0.36, "resistivity_77K_microohm_cm": 0.88, "resistivity_of_8nm_wire_along_best_of_three_axes_300K_microohm_cm": 13, "current_weighted_mean_free_path_300K_nm": 22, "drude_lifetime_300K_fs": 29, "electronic_thermal_conductivity_by_wiedemann_franz_300K_W_per_m_K": 140, "plasma_energy_eV": 5.7, "plasma_energy_by_axis_eV": {"a": 5.8, "c": 5.6}, "root_mean_square_fermi_speed_1e6_m_per_s": 0.52, "states_of_both_spins_at_fermi_level_per_eV_per_atom": 0.62, "electron_phonon_coupling_lambda": 0.14, "transport_electron_phonon_coupling": 0.16, "phonon_energy_below_which_half_of_the_transport_coupling_lies_meV": 15, "phonon_energy_below_which_half_of_the_resistivity_at_77K_lies_meV": 13}, "ground_state": {"method": "r²SCAN", "program": "dft", "energy_above_hull_meV_per_atom": 28, "magnetic_order": "none"}, "notes_on_the_results": {"notes": ["In μΩ cm, the resistivity is 1207 times the transport coupling, λ_tr, over the square of the plasma energy in eV, times 0.97 for how fully 300 K excites the phonons, and times 0.92 for the rest: the current favours the states that scatter least, and the bands change within kT of the Fermi level. The rise with temperature and the value at 77 K are by Ziman's formula, which at 77 K lay 10 to 80% above the full Boltzmann equation in our tests.", "The wire is a square one along a, the best of three directions at right angles, whose walls scatter every electron diffusely. Wires in other directions may differ: in our two tests on cubic metals, they gave up to 7% more in NiAl, and about twice as much in ReO₃.", "The mean free path isn't scaled to the converged plasma energy, and its convergence with the mesh for the Fermi surface wasn't checked. With an eighth of the points on the mesh for the Fermi surface, the resistivity comes out within 1%, and the wire's differs by 1%. The full mesh's density of states is within 3% of the converged one. The phonons' own mesh wasn't refined. The phonons were calculated directly at none of the wavevectors that would double the primitive cell, so an instability there could be missed."]}, "run_times": {"this_property": ["r²SCAN single point, 2 runs (9 atoms): 12 s (81 k-points) and 23 s (1,029 k-points) on 4 vCPUs (Intel Xeon).", "r²SCAN relaxation (9 atoms, 320 k-points, 3 steps): 30 s on 4 vCPUs (Intel Xeon).", "r²SCAN DFPT electron–phonon coupling with its ground state, Boltzmann resistivity and Eliashberg equations (9 atoms, 9×9×9 k-mesh, 3×3×3 q-mesh, 22×22×22 fine k- and q-mesh): 43 min on 60 vCPUs (AMD EPYC).", "Together these used 43 vCPU-hours."]}}